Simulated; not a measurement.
{"fragment": "C2H5", "formula": "C2H5", "covered_by": "PF3*, 3 in the cell, or 3.0 a nm²", "face": "Rh(111)", "about": "Part of a network of reactions for the thermal atomic layer deposition of Rh on itself. The slab was cut from the crystal at rev-vdW-DF2's lattice (a = 3.811 Å), and is 6.6 Å thick, with its lowest 50% of atoms held. In rev-vdW-DF2's tests of this slab with Cl, CO and an adatom, a finer k-mesh than the energies' moved an energy of adsorption by up to 0.01 eV (0.6%), a wider cell (where the site was the same) by 0.04 eV (2.1%), and more held layers by 0.06 eV (3.0%), where the percentages are of those energies' mean size. The clean slab has no moment in rev-vdW-DF2, but r²SCAN+rVV10 has a magnetic state that is 3 meV an atom lower, which isn't used.", "method": "Plane-wave PAW DFT in our DFT code. rev-vdW-DF2 made the structures and vibrations, from starts that learned potentials proposed, and r²SCAN+rVV10, optB88-vdW and RPBE are single points on those structures. optB88-vdW is close kin to rev-vdW-DF2, so their agreement shows little. RPBE has no dispersion, so it binds large fragments too weakly, to the slab and to each other. A star marks what is adsorbed. Energies are electronic, with no zero-point energy unless they say so. PET-MAD ran with D3 dispersion. The slab is Rh64, with its lowest 32 atoms held, in a cell of 1.01 nm² by 22.5 Å, with a dipole correction. Its k-mesh is 2×2 shifted for structures and 3×3 shifted for energies, which are extrapolated from a Gaussian smearing of 0.2 eV. Each energy had a search for lower electronic states. rev-vdW-DF2's also tested for a magnet, and the other methods have spin only where it found one. In a bond or a structure the slab's atoms are marked (s) and the layer's (l), and z is from the slab's highest atom under the layer alone. Atoms count as bonded within 1.22 times the sum of their covalent radii plus 0.1 Å, and hollows of different stacking aren't told apart. Wavenumbers are with the slab held still, so by the reduced mass the stretch of a bond to one of its atoms is too low, by up to about half where that atom is much the lighter. The layer is held still too, so the stretch of a heavy atom's bond to one of its light atoms can be several times too low. The layer's copies are spectators, and whatever the equation names is added to them. Every structure has that same count, which stay whole on the slab but are arranged anew, and its energy is taken against the layer alone, as its own search arranged it, which needn't be the lowest way. What is added can squeeze the spectators into the rest of a small cell, which can cost more than on a wide face at this coverage. Only a metal atom that is added, bare or in a complex, may bond to spectators, and not if one of its ligands is their like. Any other bond to one counts as another species, and so as another step. Whether such a layer would form, or last at a process's temperature, isn't tested here.", "the_layer_alone_in_rev-vdW-DF2": {"copies_by_their_bonds": {"P to 1 Rh": 3}}, "known_errors": ["Against 9 binding energies of H, O and small molecules on Ru, Rh and Ir, derived from measurements, the mean absolute error was 0.33 eV (29% of the mean size) in rev-vdW-DF2, 0.49 (43%) in r²SCAN+rVV10, 0.33 (29%) in optB88-vdW and 0.29 (25%) in RPBE. In rev-vdW-DF2, all of them were too strong. RPBE's error is mostly that of NH₃ and two alkanes, which it binds too weakly or not at all. In rev-vdW-DF2, 7 differences between them of over 0.2 eV (0.61 on average) were 25% off, and 100% had the right sign. So rev-vdW-DF2 missed our pass mark (0.2 eV and 25%, with differences under 50% off and 85% right in sign). Trends between faces are barely tested. No measured case had a halogen, a precursor or a large ligand, or was on Mo or a compound.", "That check is of clean faces. Among spectators only two values were checked, water's binding among O on Ru and CO's barrier to burning among O on Rh (with 0.44 of a layer, against the measured 0.5), and the mean absolute error was 0.18 eV (20% of the mean size) in rev-vdW-DF2, 0.33 (37%) in r²SCAN+rVV10, 0.18 (21%) in optB88-vdW and 0.27 (30%) in RPBE. These are too few for a pass.", "A lower arrangement may exist. A fragment that is no step's reactant has seldom had such a start.", "Of 161 random states and tops on covered faces, a search twice as long from another seed found one lower by over 0.1 eV for 29 (18%), by 1.12 eV at most, and only a higher one for 25. It found one for 1 of the 2 that had none.", "In 14 random cases with no spin in the narrower cells, VASP's r²SCAN+rVV10 gave the saddles' heights over their two ends within 0.008 eV of this program's on average (1.0% of their mean size), and 0.04 eV at worst."], "search": "The learned potential PET-MAD relaxed 72 starts, and then 32 changes to the lowest. Some were set aside, as it broke up (2 starts). Another learned potential relaxed the lowest again. DFT relaxed 5 of the proposed structures.", "reaction": "2 CH4(g) → C2H5* + 1.5 H2(g)", "its_energy_eV": {"covered": {"rev-vdW-DF2": 0.87, "r²SCAN+rVV10": 0.88, "optB88-vdW": 0.78, "RPBE": 1.76, "range": "0.98 eV, 91% of their mean size (0.10 eV without RPBE)", "signs": "agree"}, "clean": {"rev-vdW-DF2": 0.95, "r²SCAN+rVV10": 0.95, "optB88-vdW": 0.91, "RPBE": 1.75}}, "rise_from_the_clean_face_eV": {"rev-vdW-DF2": -0.08, "r²SCAN+rVV10": -0.06, "optB88-vdW": -0.12, "RPBE": 0.01, "range": "0.13 eV, of values near zero (0.06 eV without RPBE)", "signs": "too near zero to tell"}, "in_rev-vdW-DF2": {"bonded": "C to 1 Rh", "bonded_on_the_clean_face": "C to 1 Rh", "bonds_to_the_slab_Å": {"C1–Rh(s)": [2.1]}, "own_bonds_Å": {"C1–H2": 1.1, "C1–H3": 1.1, "C1–C4": 1.51, "C4–H5": 1.1, "C4–H6": 1.1, "C4–H7": 1.11}, "bader_charge_e": -0.04, "bader_charges_e": {"C1": -0.1, "H2": 0.01, "H3": 0.01, "C4": 0.02, "H5": 0.01, "H6": -0.0, "H7": 0.02}, "work_function_eV": {"the_layer_alone": 5.61, "with_it": 5.37}, "wavenumbers_cm-1": "50 66 77 197 212 422 599 856 893 987 1093 1188 1332 1378 1410 1413 2881 2902 2926 2952 2983", "to_the_nearest_spectators_Å": ["H5–F(l) 2.64", "H6–F(l) 2.89", "H6–F(l) 2.91"], "structure_Å": "C1 0.00 0.00 2.06; H2 -0.64 -0.87 2.29; H3 1.04 -0.24 2.34; C4 -0.49 1.26 2.73; H5 0.17 2.12 2.55; H6 -1.52 1.53 2.41; H7 -0.54 1.11 3.83; Rh(s) 0.05 0.10 -0.04; F(l) 2.35 3.56 2.97; F(l) -3.40 3.66 2.94; F(l) -3.97 0.04 2.92"}, "run_times": ["a search for a fragment's layers with the learned potential PET-MAD (96 atoms): 1,648 s on 16 vCPUs (AMD EPYC).", "anneals by molecular dynamics, and relaxations with a learned potential, and not DFT (76 atoms): 96 s on one shared H100.", "relaxations with a learned potential, and not DFT, 2 runs (76 to 83 atoms): 1 to 2 s each on one shared H100.", "rev-vdW-DF2 relaxation of a slab in our DFT code, 9 runs (76 to 83 atoms): 60 to 190 s each on 16 vCPUs (AMD EPYC).", "rev-vdW-DF2 single point on a slab in our DFT code, with a search for lower electronic states, 3 runs (76 to 83 atoms): 48 to 396 s each on 16 vCPUs (AMD EPYC, Intel Xeon).", "a search for a fragment's poses with the learned potential PET-MAD (71 atoms): 127 s on 16 vCPUs (AMD EPYC).", "a search for a fragment's poses among spectators with the learned potential PET-MAD (83 atoms): 484 s on 16 vCPUs (Intel Xeon).", "r²SCAN+rVV10 single point on a slab in our DFT code, with a search for lower electronic states, 2 runs (76 to 83 atoms): 117 to 257 s each on 16 vCPUs (AMD EPYC, Intel Xeon).", "optB88-vdW single point on a slab in our DFT code, with a search for lower electronic states, 2 runs (76 to 83 atoms): 39 to 47 s each on 16 vCPUs (AMD EPYC).", "RPBE single point on a slab in our DFT code, with a search for lower electronic states, 2 runs (76 to 83 atoms): 41 to 44 s each on 16 vCPUs (AMD EPYC).", "rev-vdW-DF2 force constants of an adsorbate by finite differences in our DFT code, 2 runs (83 atoms): 302 to 309 s each on 16 vCPUs (AMD EPYC, Intel Xeon)."]}